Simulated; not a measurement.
{"material": "amorphous SiO₂/largely crystalline HfO₂ with an oxide layer of Sr", "family": "dipole layers between amorphous silica and largely crystalline hafnia", "design": {"dopant": "Sr", "codopant": null, "share": 50}, "added_cations_1e14_per_cm2": {"Sr": 7.26}, "method": "Learned potentials made this structure. NEP89 quenched the two films, and PET-MAD relaxed them, and then, with every mass set to 25 u, melted the middle of the stack at 5000 K, held it at 3200 K for 4.5 ps, cooled it to 1400 K in 9 ps and then to 100 K, and relaxed it. r²SCAN at 500 eV (PAW, Γ point, dipole correction) then relaxed it for up to 12 steps, towards 0.12 eV/Å. Atoms tagged 0 stayed where the potentials put them, and those tagged 2 moved as one body. The undoped stacks' and crystalline oxides' values were calculated beforehand in the DFT code, with the same PAW files. A threshold shift is the vacuum step of a blank, which is the same stack with a layer of HfO₂, less this stack's.", "check_against_measurements": "This method missed its check: for six elements, differences between mean shifts were 0.32 V off, where 0.25 was allowed and predicting no change gives 0.44. That supports a large change's direction, and not its size. The other quantities are unchecked. Measured with Sr alone, in other stacks: the most negative of five caps of unknown dose (Kirsch et al., Applied Physics Letters, 2008), whose shifts were 0.25 to 0.6 V in size (Sivasubramani et al., VLSI Symposium 2007).", "limits": "There is no silicon channel, gate metal or fixed charge, and the layer was put at the interface by hand. The potentials have no explicit long-range electrostatics. PET-MAD's energies favour large dipoles more than r²SCAN's do, so it probably exaggerates differences between layers. The slab's free faces can set its gap. The melt's height is fixed by an assumed volume for each oxide, which the added thickness mostly repeats.", "note": "This is one small glass. Its step scatters from glass to glass by 0.6 to 1.2 V, depending on the layer, so only the mean of many is a prediction. A state's shares are as the DFT code divides it among the atoms, and another division would give other shares.", "zero_of_the_shifts": "The blank only adds HfO₂ to HfO₂, which should shift nothing, yet its vacuum step lies 0.26 ± 0.05 V from that of the stack with no layer, for an unknown cause. So the zero of these shifts is unsure by about that much, and those from the blank were mostly more negative than the measured ones.", "threshold_shift_of_all_cells_V": {"mean": -1.185, "standard_error": 0.085, "cells": 127, "mean_from_the_stack_with_no_layer": -0.909}, "r2SCAN": {"vacuum_step_hafnia_less_silica_eV": -0.479, "slab_gap_eV": 3.923, "highest_filled_state_shares": {"Si": 0.01, "O": 0.95, "Hf": 0.04, "Sr": 0.01}, "lowest_empty_state_shares": {"Si": 0.07, "O": 0.58, "Hf": 0.05, "Sr": 0.3}, "threshold_shift_V": -1.049, "largest_force_left_eV_per_angstrom": 0.086, "dopants": {"Sr": {"effective_coordination_number": 4.89, "oxygen_bond_angstrom": 2.507, "share_of_its_oxygens_on_Si": 0.68, "share_of_its_oxygens_on_Hf": 0.42}}, "Si_O_Si_bridges": 41, "oxygens_on_one_Si": 14, "O_O_bonds": 0}, "structure_from_the_learned_potentials": {"cell_angstrom": [10.5, 10.5, 29.0], "elements": "Si O O O O O O O O O Si O Si O O Si Si Si O O O O Si O O O O O Si O O Si O O O Si Si O O O O O O O O Si O Si O O Si Si Si O Si Si Si Si O O Si O O Si O O O Si O O Si O O O Hf Hf Hf O O Hf Hf O O O O Hf O O O Hf O O Hf O O O Hf O O Hf Hf Hf O Hf O O O O Hf O Hf O O O Hf Hf O O O O Hf O Hf O Hf O O O O Hf O O O O O O O Hf O O O O Hf Hf O Sr O O Sr O O O Sr Sr Sr Sr Sr O Sr O", "tags": "1011111110001011000010010010010011111100010010001011111110001100110001112112111111112222111212121212212112212222211121222121221212221121112112221111111111111111", "positions_angstrom": [[6.764, 4.371, 11.463], [1.604, 3.578, 8.595], [9.178, 1.431, 9.703], [0.608, 2.634, 10.883], [5.963, 3.272, 12.426], [7.974, 9.708, 9.835], [6.916, 0.922, 11.628], [5.957, 4.63, 10.103], [5.395, 9.44, 10.576], [5.848, 6.997, 8.958], [1.526, 3.075, 7.062], [8.261, 9.441, 5.33], [7.338, 2.27, 12.391], [1.726, 1.472, 6.996], [9.528, 6.828, 12.028], [9.932, 6.665, 10.433], [8.939, 3.014, 5.977], [4.393, 4.19, 7.004], [9.164, 0.213, 7.454], [5.529, 4.785, 5.945], [3.701, 0.973, 10.43], [5.599, 0.946, 6.159], [9.341, 0.075, 5.836], [0.773, 10.461, 10.172], [7.541, 5.536, 7.515], [2.897, 3.779, 6.398], [3.916, 5.191, 13.103], [0.413, 10.182, 5.574], [8.28, 0.438, 8.774], [1.861, 6.658, 12.191], [4.138, 5.215, 8.236], [7.196, 8.347, 5.963], [0.15, 5.228, 10.132], [7.193, 8.95, 12.342], [2.108, 2.066, 17.463], [10.356, 1.166, 10.805], [1.349, 9.164, 9.403], [8.078, 3.382, 11.391], [1.435, 9.415, 7.814], [3.192, 10.084, 5.926], [8.231, 4.339, 5.273], [10.126, 0.758, 12.331], [5.116, 2.912, 7.699], [6.744, 0.899, 8.489], [8.519, 6.722, 9.614], [7.1, 5.345, 5.955], [7.702, 2.66, 7.0], [7.386, 6.855, 8.459], [2.867, 8.987, 9.979], [7.171, 6.848, 5.275], [1.164, 3.95, 10.107], [4.945, 5.771, 9.506], [2.921, 1.811, 16.08], [7.121, 5.755, 12.203], [4.12, 10.115, 9.764], [8.488, 6.116, 13.146], [6.91, 9.858, 11.08], [1.708, 10.411, 6.558], [7.702, 8.119, 7.492], [9.097, 1.572, 5.185], [2.99, 5.62, 11.862], [4.798, 0.392, 13.861], [4.488, 10.1, 8.155], [6.295, 1.896, 7.297], [0.414, 7.907, 9.932], [4.485, 2.258, 16.417], [5.653, 8.899, 5.98], [4.717, 10.113, 6.546], [10.487, 3.394, 6.488], [2.47, 4.271, 11.047], [4.005, 9.9, 14.861], [4.054, 6.314, 10.734], [4.7, 5.982, 23.815], [6.478, 3.999, 18.153], [5.154, 6.034, 18.47], [6.139, 9.485, 22.288], [0.04, 2.592, 18.008], [3.987, 4.38, 18.042], [8.893, 6.097, 19.807], [7.716, 0.669, 19.709], [2.38, 7.629, 19.637], [6.379, 5.939, 20.098], [8.88, 2.273, 19.442], [4.059, 7.911, 18.454], [2.258, 5.984, 23.764], [0.888, 2.484, 22.283], [9.951, 9.484, 23.815], [5.024, 0.735, 21.997], [1.13, 7.506, 18.074], [5.045, 2.454, 18.431], [6.482, 0.808, 18.111], [10.273, 7.734, 22.0], [5.294, 9.532, 18.066], [5.025, 7.733, 22.002], [3.629, 5.96, 19.925], [10.274, 4.235, 21.999], [10.374, 5.925, 18.42], [2.258, 2.484, 23.756], [6.292, 9.461, 20.13], [8.805, 4.232, 23.392], [6.142, 2.484, 22.293], [7.819, 4.099, 19.627], [9.951, 5.983, 23.815], [7.76, 7.785, 19.784], [1.096, 5.977, 20.173], [5.024, 4.233, 22.001], [2.3, 0.732, 21.801], [9.152, 4.264, 18.046], [0.89, 5.985, 22.289], [2.258, 9.488, 23.761], [3.552, 4.232, 23.389], [7.509, 2.487, 23.771], [7.552, 4.229, 21.808], [7.81, 7.109, 14.238], [2.539, 4.247, 19.625], [7.468, 7.397, 16.225], [7.552, 0.739, 21.808], [0.412, 0.672, 18.56], [7.551, 7.734, 21.807], [4.699, 9.483, 23.812], [3.552, 0.732, 23.386], [3.638, 2.532, 19.84], [6.139, 5.983, 22.291], [8.796, 9.429, 19.381], [3.553, 7.732, 23.39], [7.509, 9.487, 23.761], [1.639, 9.459, 20.155], [2.302, 4.235, 21.802], [8.012, 9.246, 16.226], [8.804, 7.733, 23.391], [9.953, 2.482, 23.812], [10.273, 0.733, 21.997], [5.793, 6.043, 16.398], [9.093, 4.844, 13.896], [4.7, 2.481, 23.815], [1.119, 2.64, 20.125], [3.902, 0.295, 18.621], [2.154, 0.88, 19.552], [7.509, 5.985, 23.764], [9.827, 2.31, 16.212], [5.1, 9.385, 16.021], [2.302, 7.733, 21.806], [0.889, 9.484, 22.287], [8.805, 0.733, 23.391], [6.411, 2.445, 20.18], [3.779, 2.178, 12.447], [3.367, 8.682, 14.004], [2.793, 0.217, 15.647], [3.822, 4.726, 15.521], [2.426, 2.709, 14.8], [6.602, 7.756, 18.143], [7.903, 2.112, 13.864], [7.9, 3.776, 15.964], [10.198, 9.349, 17.309], [1.332, 8.818, 12.604], [7.155, 10.364, 14.378], [5.234, 7.591, 12.68], [1.191, 4.428, 18.056], [10.436, 2.722, 13.885], [9.132, 6.825, 17.044]]}, "structure_after_r2SCAN": {"cell_angstrom": [10.5, 10.5, 29.0], "elements": "Si O O O O O O O O O Si O Si O O Si Si Si O O O O Si O O O O O Si O O Si O O O Si Si O O O O O O O O Si O Si O O Si Si Si O Si Si Si Si O O Si O O Si O O O Si O O Si O O O Hf Hf Hf O O Hf Hf O O O O Hf O O O Hf O O Hf O O O Hf O O Hf Hf Hf O Hf O O O O Hf O Hf O O O Hf Hf O O O O Hf O Hf O Hf O O O O Hf O O O O O O O Hf O O O O Hf Hf O Sr O O Sr O O O Sr Sr Sr Sr Sr O Sr O", "tags": "1011111110001011000010010010010011111100010010001011111110001100110001112112111111112222111212121212212112212222211121222121221212221121112112221111111111111111", "positions_angstrom": [[6.786, 4.394, 11.307], [1.604, 3.578, 8.595], [9.208, 1.431, 9.67], [0.622, 2.632, 10.87], [6.016, 3.337, 12.324], [7.982, 9.71, 9.835], [6.897, 0.976, 11.502], [5.896, 4.611, 10.008], [5.399, 9.452, 10.553], [5.848, 6.997, 8.958], [1.526, 3.075, 7.062], [8.261, 9.441, 5.33], [7.368, 2.324, 12.217], [1.726, 1.472, 6.996], [9.561, 6.933, 11.928], [9.966, 6.684, 10.359], [8.939, 3.014, 5.977], [4.393, 4.19, 7.004], [9.164, 0.213, 7.454], [5.529, 4.785, 5.945], [3.68, 1.001, 10.34], [5.599, 0.946, 6.159], [9.341, 0.075, 5.836], [0.804, 10.455, 10.135], [7.541, 5.536, 7.515], [2.897, 3.779, 6.398], [3.937, 5.249, 13.001], [0.413, 10.182, 5.574], [8.28, 0.438, 8.774], [1.796, 6.653, 12.135], [4.138, 5.215, 8.236], [7.196, 8.347, 5.963], [0.127, 5.218, 10.088], [7.156, 9.055, 12.382], [2.156, 2.214, 17.168], [10.389, 1.149, 10.762], [1.388, 9.158, 9.387], [8.08, 3.399, 11.168], [1.435, 9.415, 7.814], [3.192, 10.084, 5.926], [8.231, 4.339, 5.273], [10.163, 0.71, 12.274], [5.116, 2.912, 7.699], [6.744, 0.899, 8.489], [8.546, 6.731, 9.566], [7.1, 5.345, 5.955], [7.702, 2.66, 7.0], [7.386, 6.855, 8.459], [2.89, 8.983, 9.974], [7.171, 6.848, 5.275], [1.155, 3.959, 10.092], [4.919, 5.802, 9.489], [2.946, 1.892, 15.789], [7.189, 5.793, 11.969], [4.125, 10.118, 9.756], [8.523, 6.135, 12.951], [6.895, 9.882, 11.066], [1.708, 10.411, 6.558], [7.702, 8.119, 7.492], [9.097, 1.572, 5.185], [2.974, 5.68, 11.797], [4.662, 0.462, 13.6], [4.488, 10.1, 8.155], [6.295, 1.896, 7.297], [0.457, 7.891, 9.85], [4.507, 2.35, 16.079], [5.653, 8.899, 5.98], [4.717, 10.113, 6.546], [10.487, 3.394, 6.488], [2.469, 4.314, 10.993], [3.946, 9.957, 14.635], [4.029, 6.382, 10.689], [4.737, 6.136, 23.427], [6.533, 4.148, 17.774], [5.175, 6.202, 18.124], [6.176, 9.639, 21.901], [0.076, 2.74, 17.684], [4.051, 4.491, 17.734], [8.954, 6.25, 19.449], [7.777, 0.823, 19.327], [2.407, 7.78, 19.259], [6.433, 6.085, 19.721], [8.915, 2.436, 19.101], [4.086, 8.089, 18.125], [2.295, 6.138, 23.376], [0.925, 2.638, 21.895], [9.988, 9.638, 23.427], [5.061, 0.889, 21.609], [1.191, 7.634, 17.667], [5.08, 2.596, 18.102], [6.553, 0.949, 17.714], [10.31, 7.888, 21.613], [5.336, 9.691, 17.785], [5.062, 7.887, 21.614], [3.659, 6.116, 19.552], [10.311, 4.389, 21.611], [10.431, 6.063, 18.047], [2.295, 2.638, 23.369], [6.336, 9.63, 19.748], [8.841, 4.386, 23.004], [6.178, 2.638, 21.906], [7.854, 4.265, 19.256], [9.988, 6.137, 23.427], [7.832, 7.919, 19.42], [1.133, 6.118, 19.782], [5.061, 4.386, 21.613], [2.337, 0.885, 21.414], [9.209, 4.413, 17.697], [0.926, 6.138, 21.901], [2.295, 9.641, 23.374], [3.589, 4.385, 23.002], [7.546, 2.64, 23.383], [7.589, 4.383, 21.42], [7.754, 7.044, 14.028], [2.576, 4.39, 19.259], [7.48, 7.536, 15.947], [7.589, 0.893, 21.42], [0.435, 0.818, 18.226], [7.588, 7.887, 21.419], [4.736, 9.637, 23.425], [3.589, 0.886, 22.999], [3.673, 2.679, 19.51], [6.175, 6.136, 21.903], [8.836, 9.574, 18.999], [3.59, 7.886, 23.003], [7.546, 9.641, 23.374], [1.678, 9.604, 19.758], [2.339, 4.389, 21.415], [8.099, 9.351, 15.873], [8.84, 7.887, 23.003], [9.989, 2.636, 23.424], [10.31, 0.887, 21.609], [5.705, 6.248, 16.061], [9.176, 4.871, 13.651], [4.736, 2.635, 23.428], [1.149, 2.812, 19.736], [3.96, 0.474, 18.284], [2.19, 1.032, 19.193], [7.546, 6.139, 23.376], [9.822, 2.378, 15.931], [5.125, 9.502, 15.732], [2.338, 7.887, 21.419], [0.926, 9.638, 21.899], [8.841, 0.887, 23.004], [6.444, 2.586, 19.791], [3.776, 2.299, 12.282], [3.313, 8.688, 13.865], [2.754, 0.28, 15.447], [3.618, 4.875, 15.354], [2.414, 2.764, 14.513], [6.622, 7.897, 17.82], [7.98, 2.208, 13.666], [7.903, 3.893, 15.649], [10.278, 9.509, 16.948], [1.292, 8.852, 12.526], [6.992, 10.629, 14.324], [5.305, 7.547, 12.767], [1.266, 4.591, 17.627], [10.489, 2.754, 13.674], [9.153, 6.964, 16.724]]}, "run_times": ["melt and quench of 2 cells with the learned potential PET-MAD, 64 runs (160 atoms): 2,060 to 5,392 s each on 4 vCPUs (AMD EPYC, Intel Xeon).", "r²SCAN relaxation, 127 runs (160 atoms): 83 to 706 s each on 16 vCPUs (AMD EPYC, Intel Xeon).", "HSE06 single point, 4 runs (160 atoms): 406 to 810 s each on 16 vCPUs (AMD EPYC, Intel Xeon)."]}